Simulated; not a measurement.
{"formula": "BaSnS3", "space_group": "Pnma", "property": "band gap", "method": {"name": "HSE06, without phonons or spin–orbit coupling, but for the values that name the coupling", "program": "dft", "known_error": "In our tests on 150 semiconductors to which it gave 1 to 4 eV, HSE06 missed the measured gap by 0.3 eV on average, and was up to about 1 eV too narrow in ionic ones."}, "notes": ["HSE06's band edges were sought on its k-mesh, at points where the ground state's bands lie at or near their edges, and where its own levels pointed to a narrower gap. So a place that symmetry doesn't fix is usually taken from those bands, and is only rough.", "The change that spin–orbit coupling makes to the gap is from HSE06 made self-consistent with it.", "Coordinates of k are in the reciprocal axes of the conventional cell."], "structure": {"cell": {"a": 8.533, "b": 3.933, "c": 14.56}, "sites": [["Ba", "4c", 0.0775, 0.25, 0.174], ["Sn", "4c", 0.3322, 0.25, 0.9427], ["S", "4c", 0.21, 0.25, 0.7903], ["S", "4c", 0.3387, 0.25, 0.5025], ["S", "4c", 0.4719, 0.25, 0.1011]], "relaxed_in": "r²SCAN+rVV10", "starting_structure": "a calculated one from the Materials Project"}, "values": {"band_gap_eV": 1.68, "gap_type": "indirect", "valence_top_at": "near k = (0, 0.13, 0)", "conduction_bottom_at": "near k = (0.35, 0, 0)", "least_direct_gap_eV": 1.94, "least_direct_gap_at": "Γ", "band_gap_with_spin_orbit_eV": 1.68, "least_direct_gap_with_spin_orbit_eV": 1.91}, "ground_state": {"method": "r²SCAN+rVV10", "program": "dft", "energy_above_hull_meV_per_atom": 0, "band_gap_eV": 1.15, "band_gap_with_spin_orbit_eV": 1.15, "magnetic_order": "none"}, "run_times": {"this_property": ["HSE06 single point with band energies (20 atoms, 32 k-points, bands at 4 k-points): 47 s on 32 vCPUs (Intel Xeon).", "HSE06 single point with band energies (20 atoms, 10 k-points, bands at 2 k-points): 17 s on 16 vCPUs (AMD EPYC).", "HSE06+SOC single point with band energies (20 atoms, 10 k-points, bands at 2 k-points): 61 s on 32 vCPUs (AMD EPYC).", "Together these used 62 vCPU-minutes."]}}